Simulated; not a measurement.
{"formula": "Ba3Ge2As4", "space_group": "C2/c", "property": "spin–orbit splittings at the band edges", "method": {"name": "r²SCAN with spin–orbit coupling", "program": "dft", "known_error": "In our tests on 11 semiconductors with no atom heavier than tellurium, r²SCAN's split-off energies were typically 5% under the measured ones (in Carrier and Wei, arXiv:cond-mat/0403409), while its gaps are usually too narrow, and its spin splittings have had only one test against measurement (Sakano et al., arXiv:1205.3005)."}, "notes": ["The bands, and so the gap, were made self-consistent with spin–orbit coupling, with no atom moved.", "The crystal has an inversion, which with time reversal keeps every level twofold, so no band's spins are split.", "Coordinates of k are in the reciprocal axes of the conventional cell."], "caution": "The crystal's structure or ground state is in some doubt; see the notes after the results.", "structure": {"cell": {"a": 15.773, "b": 9.06, "c": 7.822, "beta": 88.31}, "sites": [["Ba", "4e", 0, 0.0172, 0.25], ["Ba", "8f", 0.1303, 0.3938, 0.8963], ["Ge", "8f", 0.1889, 0.1541, 0.5075], ["As", "8f", 0.0573, 0.2782, 0.5063], ["As", "8f", 0.2135, 0.0665, 0.8237]], "relaxed_in": "r²SCAN+rVV10", "starting_structure": "a calculated one from the Alexandria database"}, "values": {"r²SCAN_gap_without_the_coupling_eV": 0.11, "r²SCAN_gap_with_the_coupling_eV": 0.1, "valence_top_at": "near k = (0.94, 0, −0.07)", "conduction_bottom_at": "near k = (0.9, 0, −0.13)", "valence_spin_splitting_meV": 0, "valence_spin_splitting_coefficient_α_eV_Å": 0, "conduction_spin_splitting_meV": 0, "conduction_spin_splitting_coefficient_α_eV_Å": 0}, "ground_state": {"method": "r²SCAN+rVV10", "program": "dft", "energy_above_hull_meV_per_atom": 85, "magnetic_order": "none"}, "notes_on_the_results": {"notes": ["Without the coupling, neither edge is a threefold level that lies clear of the other bands, so no split-off energy is given.", "The remaining notes are on the crystal's structure and ground state.", "The crystal lies 85 meV per atom above another structure of this formula, one built by analogy with a form of Ba₃Si₂As₄, in space group C2/c too but with its atoms arranged differently.", "In r²SCAN+rVV10, a gap as narrow as this crystal's is often half the real one, or less."]}, "run_times": {"this_property": ["r²SCAN single point (18 atoms, 18 k-points): 19 s on 4 vCPUs (Intel Xeon).", "r²SCAN single point (18 atoms, 64 k-points): 15 s on 16 vCPUs (Intel Xeon).", "r²SCAN single point with band energies, 3 runs (18 atoms, 48 k-points): from 7 s (bands at 11 k-points) to 32 s (bands at 83 k-points) on 16 vCPUs, summing to 58 s.", "r²SCAN+SOC single point with band energies (18 atoms, 30 k-points, with a search for the band edges over many further k-points): 26 s on 16 vCPUs (AMD EPYC).", "Together these used 28 vCPU-minutes."]}}